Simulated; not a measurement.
{"title": "A matched pair for the selective deposition of Mo: MoO₂Cl₂, with EtOH as the inhibitor, on Mo(110) and on TiO₂", "precursor": "MoO₂Cl₂ [dichlorodioxomolybdenum]", "inhibitor": "EtOH [ethanol]", "co-reactant": "H₂ [hydrogen]", "series": ["Selective deposition: MoO₂Cl₂ [dichlorodioxomolybdenum], after each inhibitor, on two surfaces. The first is bare Mo(110), and the second is amorphous TiO₂ with 4.1 OH per nm²", "Selective deposition: MoO₂Cl₂ [dichlorodioxomolybdenum], after EtOH [ethanol], on two surfaces. The first is bare Mo(110), and the second is each member in turn"], "method": "Plane-wave PAW DFT, on periodic slabs. Learned potentials quenched any glass and proposed the poses and paths, and r²SCAN+rVV10 refined the lowest, so it gives the structures, bond lengths and charges. The other functionals' energies are single points on those structures, with hybrids only where the slab has a gap. A lower pose or path may exist, and only a few sorts of first reaction were searched. On a layer those were up to three sorts at what is left of the surface, and one attack on the inhibitor.", "known_errors": "Such calculations failed our test of whether they predict a measured selectivity. A kinetic rule, which we fixed beforehand, turned their energies into a call of growth on one surface, on the other, or with no selectivity. It was right for 22 of 50 published cases (44%), where always saying “no selectivity” is right for 25. Of the 25 selective cases it got 6 and had 3 backwards, and it called 9 of the other 25 selective. Where all the functionals agreed it was right for 19 of 38. On 24 further cases it got 11, as does that same guess. This tests the slabs, the energies and that rule together, and says nothing of any one energy's accuracy. The simpler comparisons of rates that are given here weren't tested themselves, and neither they nor the methods' agreement should be read as a forecast of whether or where a film grows. Each surface is one small, ideal patch, which is taken to stay as it is. A rate is that of the most reactive site that was found, however scarce, so a face with few such sites can seem as reactive as one with many. Steps, grain boundaries, dirt, later reactions, the precursor's decomposition in the gas and the growth of nuclei are left out, so a ratio of first steps' rates isn't a film's selectivity. This method's transition states missed our check against measurements: r²SCAN+rVV10 put 18 of 19, mostly of small molecules on silicon and metals, lower against the gas than experiments do, and was off by 0.38 eV on average (76% of their mean size, or 3.7 decades in a rate at 250 °C), and rev-vdW-DF2 by 0.30 eV (59%). A second check judged r²SCAN+rVV10's mean errors by pass marks that we fixed beforehand. Its measurements are mostly of small molecules, and its desorptions mostly of weakly bound ones, near 200 K. The 55 free-energy barriers to desorption from metals were 22% off, mostly too high, which passes, but is no better than guessing one value for all (rev-vdW-DF2 was 30% off, mostly too low, and misses). Without Au and Ag r²SCAN+rVV10's error is 32%, which would miss. The 31 on bare oxides and graphite were 18% off, which passes (rev-vdW-DF2 was 29% off, and misses). The 20 prefactors of desorption were 1.5 decades off, mostly too high, which only just passes, but is no better than guessing one value for all. The 16 free-energy barriers to a first reaction on metals were 26% off, mostly too low, which misses (rev-vdW-DF2 was 26% off, mostly too low, and misses). The 14 free-energy barriers to a layer's decomposition on metals were 51% off, mostly too high, which misses, and is no better than guessing one value for all (rev-vdW-DF2 was 50% off, and misses). The worst was four times too high, in a perfect layer that left its fragments no free site, and 3 more layers gave no value. The 10 chances that a precursor reacts at a collision were 4.2 decades off, too high in 8, which misses, and is no better than guessing one value for all (rev-vdW-DF2 was 4.0 decades off, too high in 8, and misses). About half of those references are our estimates from the dose that saturates a face, whereas the calculation is for its best site. The 12 chances that H₂ or CH₄ reacts at a collision with a metal were 1.6 decades off, too high in 12, which passes (rev-vdW-DF2 was 1.0 decades off, too high in 10, and passes). The 43 full layers' densities were 27% off, which misses. On metals the outcome was right for 42 of 43 molecules that react on heating, and 18 of 27 that leave whole, which misses. Another 5 of its slowest cases hadn't ended. No rate was checked for a precursor of Mo, Ru or Hf, on a native oxide, or for any precursor on a layer.", "definitions": "Energies are electronic ones, in eV, with no zero-point term. A binding energy, a top and a reaction energy count from the surface and the molecule apart, and are negative where they lie lower. A reaction's top is its highest saddle, or what stands in for one, and its products may lie higher still. Its barrier is that top above the whole molecule's bound state, as it's given. No barrier was searched between that state and the gas or a path's start, so the desorption barrier is taken as the binding's size. A reaction's values are those of the site where its path was followed, and its product may lie lower at another. A table of the fastest reaction's rates takes each method's own fastest at each temperature. But on a layer each reaction's way in from the gas was followed too, and gives the top where it's the harder step. A layer's loss counts from the intact layer, with any co-reactant apart. It's that of one of the better-held molecules, so a weaker one may go sooner, and the last ones later. A method that has no value for it is given r²SCAN+rVV10's in the fates. Those and the uptakes are a freshly dosed layer's, before any co-reactant. A star marks what is bound to the surface, and ·H a molecule or ligand that has taken up a hydrogen.", "rates": {"about": "Rates are by transition-state theory, from each named method's energies on r²SCAN+rVV10's structures, with a value for each temperature. The spread is the range of the methods' logarithms. rev-vdW-DF2 and optB88-vdW are close kin, so their agreement shows little. Gases are ideal, with their translation, rigid rotation, symmetry number and spin. Calculated vibrations are r²SCAN+rVV10's harmonic ones, of the whole molecule and of the surface's light atoms that it engages. A small imaginary one counts as real, and any under 50 cm⁻¹ is raised to that. Vibrations from the clean face are r²SCAN+rVV10's harmonic ones for the same sort of state without the inhibitor, so they leave out any entropy that crowding takes. Estimated vibrations come from a rule of ours, which turns a gas's rigid motions into soft vibrations and is fitted to calculated ones, so their prefactors are only typical ones. On 919 calculated states, most of them outside that fit, it misses the free energy's thermal part by 12% on average (about 13-fold in a rate at 280 °C), and by far more with bulky ligands, so it's shifted to match a like calculated state where there is one. Every site is taken to cover 0.2 nm², to match the calculated one, to ignore its neighbours and to trap each molecule that strikes it while it's empty. Desorption follows from that by detailed balance. “At once” marks a constant over kT/h, about 10¹³ s⁻¹, where this theory fails and no spread is given. A reaction's rate is how fast an unreacted site is converted for good, if that were its only reaction. A product can fall back until its by-product leaves, or until a further step uses it up, which is assumed to take a second. Only the time that a site spends unreacted is counted, unless a reaction's note says otherwise, so a rate can exceed that step's. A reaction with no barrier, whose product lies below the bound molecule, is taken straight from the gas, with no wait as that molecule, so its rate is an upper limit. A layer's group that leaves as a molecule counts as lost only once it's in the gas. An H atom that splits off an arriving molecule on a metal is assumed not to return. The rate includes the wait for a molecule, so it can't exceed the collisions, and methods that all reach that limit may still differ on the barrier. Tunnelling, other conformers and a weakly bound molecule's free gliding are left out, so the spread isn't the whole error. These are single steps on an ideal face, and not rates of growth.", "celsius": [250, 400, 550], "pressures_Pa": {"precursor": 10, "inhibitor": 100, "co-reactant": 100}}, "surfaces": {"Mo(110)": {"is": "bare Mo(110)", "work_function_eV": {"r²SCAN+rVV10": 4.74}}, "TiO₂": {"is": "amorphous TiO₂ with 4.1 OH per nm²", "note": "This is one patch of 1.5 nm² of one glass, whose sites differ from each other and from other patches'. It has a hollow about 5 Å deep. In r²SCAN+rVV10 its three water molecules gain 1.35, 1.05 and 0.44 eV in turn, so the last is too weakly bound to stay even in moist air, and the second would probably desorb in a hot, dry reactor.", "slab's_band_edges_from_the_vacuum_eV": {"r²SCAN+rVV10": {"highest_filled": -7.82, "lowest_empty": -4.6}, "HSE06-D3(BJ)": {"highest_filled": -8.55, "lowest_empty": -4.15}}}}, "precursor_on_the_clean_surfaces": {"Mo(110)": {"cell": "1.12 nm², 64 atoms before the gas, 3×3 k-points and 540 eV", "doubts": ["Some of these results are doubtful; see the notes after them."], "whole_molecule": {"held_by": "4 bonds between its Mo and the face's Mo, 4 bonds between its O and the face's Mo and 5 bonds between its Cl and the face's Mo", "shortest_distances_Å": {"its Mo to the face's Mo": 2.39, "its O to the face's Mo": 1.91, "its Cl to the face's Mo": 2.51}, "its_most_stretched_bond": "Mo–Cl, by 27%", "bader_charge_of_the_bound_molecule_e": -2.42, "binding_energy_eV": {"r²SCAN+rVV10": -5.06, "rev-vdW-DF2": -4.54, "optB88-vdW": -4.52, "spread": "0.54 eV (11%)"}, "vibrations": "calculated", "desorption": {"log10_prefactor_per_second_at_400_C": 17.6, "log10_rate_constant_per_second": {"r²SCAN+rVV10": [-30.1, -19.5, -12.7], "rev-vdW-DF2": [-25.1, -15.5, -9.5], "optB88-vdW": [-24.9, -15.4, -9.4], "spread": [5.2, 4.1, 3.3]}}}, "fastest_reaction_by_r²SCAN+rVV10_at_400_C": {"equation": "MoO₂Cl₂ → MoO₂Cl* + Cl*", "doubts": ["Some of these results are doubtful; see the notes after them."], "sort": "scission of its Mo–Cl bond", "bader_charge_of_the_gas's_atoms_at_its_end_e": -2.71, "reaction_energy_eV": {"r²SCAN+rVV10": -5.98, "rev-vdW-DF2": -5.35, "optB88-vdW": -5.3, "spread": "0.68 eV (11%)"}, "vibrations": "calculated", "notes_on_the_results": {"doubts": ["No barrier was found on the path to its product, so its rate is an upper limit.", "Its reaction energy is that of a lower form of the product, to which no way was calculated."]}}, "other_reactions": [{"equation": "MoO₂Cl₂ → MoOCl* + O* + Cl*, in which further bonds part too", "doubts": ["Some of these results are doubtful; see the notes after them."], "r²SCAN+rVV10": {"reaction_energy_eV": -6.15}, "notes_on_the_results": {"doubts": ["Another proposed path, which might be lower, came to nothing in DFT.", "One of its bonds parts where no saddle was located, so its saddle is that of another stage.", "Bonds other than its own changed too, and the energies include that."]}}], "notes_on_the_results": {"doubts": ["The bound molecule has a bond far longer than in the gas (Mo–Cl, by 27%), so it's only loosely called whole.", "The single point of the bound molecule has a force of 0.18 eV/Å, where the run that made its structure had 0.02. That run had no spin, and the single point has moments."]}}, "TiO₂": {"cell": "1.46 nm², 117 atoms before the gas, 1×1 k-points and 540 eV", "doubts": ["Some of these results are doubtful; see the notes after them."], "whole_molecule": {"held_by": "1 bond between its O and the face's Ti and 1 bond between its Mo and the face's O", "shortest_distances_Å": {"its O to the face's Ti": 2.08, "its Mo to the face's O": 2.14}, "its_most_stretched_bond": "Mo–Cl, by 5%", "bader_charge_of_the_bound_molecule_e": -0.06, "binding_energy_eV": {"r²SCAN+rVV10": -1.39, "optB88-vdW": -1.27, "HSE06-D3(BJ)": -1.42, "ωB97M-V": -1.32}, "vibrations": "calculated", "desorption": {"log10_prefactor_per_second_at_400_C": 18.2, "log10_rate_constant_per_second": {"r²SCAN+rVV10": [6.3, 9.0, 10.6], "rev-vdW-DF2": [9.3, 11.3, 12.6], "optB88-vdW": [7.5, 9.9, 11.4], "HSE06-D3(BJ)": [5.9, 8.7, 10.4], "ωB97M-V": [7.0, 9.5, 11.1], "spread": [2.6, 2.2]}}}, "fastest_reaction_by_r²SCAN+rVV10_at_400_C": {"equation": "O–H* + MoO₂Cl₂ → O–MoO₂Cl* + HCl", "doubts": ["Some of these results are doubtful; see the notes after them."], "sort": "exchange of its Cl with the face's O–H", "lengths_at_its_top_Å": {"O–H, parting": 1.35, "H–Cl, forming": 1.45, "Mo–O, forming": 2.04}, "reaction_energy_with_the_by_product_in_the_gas_eV": {"r²SCAN+rVV10": -0.6, "rev-vdW-DF2": -0.46, "optB88-vdW": -0.55, "HSE06-D3(BJ)": -0.85, "ωB97M-V": -0.67, "spread": "0.39 eV (65%)"}, "desorption_barrier_of_the_by_product_eV": {"r²SCAN+rVV10": 0.47, "rev-vdW-DF2": 0.38, "optB88-vdW": 0.49, "HSE06-D3(BJ)": 0.45, "ωB97M-V": 0.45, "spread": "0.11 eV (23%)"}, "vibrations": "calculated", "log10_prefactor_per_second_at_400_C": 13.6, "notes_on_the_results": {"doubts": ["One of its bonds parts where no saddle was located, so its saddle is that of another stage."]}}, "other_reactions": [{"equation": "MoO₂Cl₂ → MoO₂Cl* + Cl*", "r²SCAN+rVV10": {"reaction_energy_eV": -1.14}, "notes_on_the_results": {"doubts": ["At 400 °C its product mostly falls back."]}}, {"equation": "O–H* + MoO₂Cl₂ → O–MoOCl₂(OH)*", "r²SCAN+rVV10": {"reaction_energy_eV": -1.22}, "notes_on_the_results": {"doubts": ["At 400 °C its product mostly falls back.", "A path with a saddle 0.38 eV lower was passed over, for its poorer product or its other stages."]}}], "notes_on_the_results": {"doubts": ["D3's coefficients for Mo switch near these structures, by a step of about 0.09 eV for each such atom, so HSE06-D3(BJ)'s values are less sure."]}}}, "inhibitor_on_the_clean_surfaces": {"Mo(110)": {"cell": "1.12 nm², 64 atoms before the gas, 3×3 k-points and 540 eV", "whole_molecule": {"held_by": "2 bonds between its O and the face's Mo", "shortest_distances_Å": {"its O to the face's Mo": 2.36}, "its_most_stretched_bond": "C–O, by 3%", "bader_charge_of_the_bound_molecule_e": -0.04, "binding_energy_eV": {"r²SCAN+rVV10": -1.08, "rev-vdW-DF2": -0.92, "optB88-vdW": -0.96, "spread": "0.16 eV (15%)"}, "vibrations": "calculated", "desorption": {"log10_prefactor_per_second_at_400_C": 16.4, "log10_rate_constant_per_second": {"r²SCAN+rVV10": [7.1, 9.2, 10.5], "rev-vdW-DF2": [8.7, 10.4, 11.5], "optB88-vdW": [8.4, 10.2, 11.3], "spread": [1.6, 1.2, 1.0]}}}, "fastest_reaction_by_r²SCAN+rVV10_at_400_C": {"equation": "EtOH → OEt* + H*, by O–H scission", "sort": "scission of its O–H bond", "lengths_at_its_top_Å": {"O–H, parting": 1.18}, "bader_charge_of_the_gas's_atoms_at_its_end_e": -1.13, "reaction_energy_eV": {"r²SCAN+rVV10": -2.75, "rev-vdW-DF2": -2.48, "optB88-vdW": -2.53, "spread": "0.27 eV (10%)"}, "vibrations": "calculated", "log10_prefactor_per_second_at_400_C": 13.1}, "other_reactions": [{"equation": "EtOH → C₂H₅O* + H*, by C–H scission", "r²SCAN+rVV10": {"reaction_energy_eV": -1.66}}]}, "TiO₂": {"cell": "1.46 nm², 117 atoms before the gas, 1×1 k-points and 540 eV", "whole_molecule": {"held_by": "1 bond between its O and the face's Ti and 1 hydrogen bond between its H and the face's O", "shortest_distances_Å": {"its O to the face's Ti": 2.09, "its H to the face's O": 1.6}, "its_most_stretched_bond": "O–H, by 4%", "bader_charge_of_the_bound_molecule_e": 0.07, "binding_energy_eV": {"r²SCAN+rVV10": -1.24, "optB88-vdW": -1.16, "HSE06-D3(BJ)": -1.18, "ωB97M-V": -1.2}, "vibrations": "calculated", "desorption": {"log10_prefactor_per_second_at_400_C": 17.4, "log10_rate_constant_per_second": {"r²SCAN+rVV10": [6.7, 9.2, 10.6], "rev-vdW-DF2": [8.4, 10.4, 11.7], "optB88-vdW": [7.5, 9.8, 11.2], "HSE06-D3(BJ)": [7.4, 9.6, 11.0], "ωB97M-V": [7.2, 9.5, 10.9], "spread": [1.7, 1.2, 1.1]}}}, "fastest_reaction_by_r²SCAN+rVV10_at_400_C": {"equation": "OH* + EtOH → OEt* + H₂O", "doubts": ["Some of these results are doubtful; see the notes after them."], "sort": "condensation of its O–H with the face's O–H group", "lengths_at_its_top_Å": {"O–H, parting": 4.64, "H–O, forming": 0.97, "Ti–O, forming": 1.77}, "desorption_barrier_of_the_by_product_eV": {"rev-vdW-DF2": 0.64, "optB88-vdW": 0.7, "HSE06-D3(BJ)": 0.68, "ωB97M-V": 0.74}, "vibrations": "calculated", "log10_prefactor_per_second_at_400_C": 14.0, "notes_on_the_results": {"doubts": ["Another proposed path, which might be lower, came to nothing in DFT.", "Its saddle is very loose, or another motion's."]}}, "other_reactions": [{"equation": "EtOH → OEt* + H*, by O–H scission", "doubts": ["Some of these results are doubtful; see the notes after them."], "r²SCAN+rVV10": {"reaction_energy_eV": -0.66}, "notes_on_the_results": {"doubts": ["At 400 °C its product mostly falls back.", "Its saddle is very loose, or another motion's."]}}]}}, "inhibitor_layers": {"Mo(110)": {"form": "a layer of C₂H₅O from EtOH, held by O–Mo bonds (EtOH → C₂H₅O* + ½ H₂)", "molecules_in_the_cell": 9, "molecules_per_nm2": 5.9, "height_Å": 4.6, "bonds_to_the_face": {"O–Mo": {"for_each_molecule": 2.9, "mean_Å": 2.21}}, "share_of_the_face_hidden_from_above": 0.95, "widest_opening_from_above_Å": 1.1, "widest_opening_with_one_missing_Å": 2.2, "energy_of_adding_the_first_eV": {"r²SCAN+rVV10": -2.02, "rev-vdW-DF2": -1.87, "optB88-vdW": -1.95, "spread": "0.15 eV (7%)"}, "loss_by_heat": {"equation": "C₂H₅O* → C₂H₅* + O*", "doubts": ["Some of these results are doubtful; see the notes after them."], "reaction_energy_eV": {"r²SCAN+rVV10": -0.83, "rev-vdW-DF2": -0.69, "optB88-vdW": -0.66, "spread": "0.17 eV (20%)"}, "vibrations": "calculated and estimated", "log10_rate_of_crossing_its_top_per_molecule_per_second": {"r²SCAN+rVV10": [4.6, 6.6, 7.9], "rev-vdW-DF2": [5.2, 7.1, 8.3], "optB88-vdW": [5.3, 7.2, 8.3], "spread": [0.7, 0.6, 0.4]}, "notes_on_the_results": {"doubts": ["In C₂H₅O* → C₂H₅* + O* nothing was followed to the gas. Its products were reached by no joined path, and may still lie far above their lowest places. So the molecule may decompose nearly as fast as it crosses that top.", "Its reaction energy is that of a lower form of the product, to which no way was calculated.", "The layer is crowded, in that its weakest molecule gains 1.0 eV less than a lone one in r²SCAN+rVV10. Any one molecule's loss can relieve that, so a fast loss may only thin the layer."]}}}, "TiO₂": {"form": "a layer of C₂H₅O from EtOH, held by O–Ti bonds, in place of some of the face's OH (EtOH + OH* → C₂H₅O* + H₂O)", "doubts": ["Some of these results are doubtful; see the notes after them."], "molecules_in_the_cell": 6, "molecules_per_nm2": 4.1, "height_Å": 1.7, "bonds_to_the_face": {"O–Ti": {"for_each_molecule": 1.5, "mean_Å": 1.95}}, "share_of_the_face_hidden_from_above": 0.69, "widest_opening_from_above_Å": 3.2, "widest_opening_with_one_missing_Å": 3.3, "energy_of_adding_the_first_eV": {"r²SCAN+rVV10": -0.41, "rev-vdW-DF2": -0.41, "optB88-vdW": -0.5, "HSE06-D3(BJ)": -0.46, "ωB97M-V": -0.4, "spread": "0.10 eV (24%)"}, "loss_by_heat": {"equation": "C₂H₅O* → C₂H₄ + O* + H*", "doubts": ["Some of these results are doubtful; see the notes after them."], "reaction_energy_with_the_by_product_in_the_gas_eV": {"r²SCAN+rVV10": 0.77, "rev-vdW-DF2": 0.7, "optB88-vdW": 0.8, "HSE06-D3(BJ)": 0.86, "ωB97M-V": 0.7, "spread": "0.16 eV (21%)"}, "vibrations": "calculated", "log10_rate_per_molecule_per_second": {"r²SCAN+rVV10": [-1.8, 1.3], "rev-vdW-DF2": [-1.6, 1.5, 3.5], "optB88-vdW": [-2.3, 0.9, 3.0], "HSE06-D3(BJ)": [-1.9, 1.3, 3.3], "ωB97M-V": [-3.3, 0.1, 2.4]}, "notes_on_the_results": {"doubts": ["The layer is crowded, in that its weakest molecule gains 0.5 eV less than a lone one in r²SCAN+rVV10. Any one molecule's loss can relieve that, so a fast loss may only thin the layer."]}}, "loss_by_H₂": {"equation": "C₂H₅O* + H₂ → EtOH + H*", "doubts": ["Some of these results are doubtful; see the notes after them."], "reaction_energy_with_the_by_product_in_the_gas_eV": {"r²SCAN+rVV10": 1.56, "rev-vdW-DF2": 1.52, "optB88-vdW": 1.69, "HSE06-D3(BJ)": 1.35, "ωB97M-V": 1.41, "spread": "0.34 eV (22%)"}, "vibrations": "calculated", "log10_rate_per_molecule_per_second": {"r²SCAN+rVV10": [-9.2, -6.4, -4.7], "rev-vdW-DF2": [-10.0, -7.0, -5.2], "optB88-vdW": [-10.4, -7.3, -5.4], "HSE06-D3(BJ)": [-9.0, -6.3, -4.5], "ωB97M-V": [-10.3, -7.3, -5.3], "spread": [1.4, 1.0, 0.9]}, "notes_on_the_results": {"doubts": ["The layer is crowded, in that its weakest molecule gains 0.5 eV less than a lone one in r²SCAN+rVV10. Any one molecule's loss can relieve that, so a fast loss may only thin the layer."]}}, "notes_on_the_results": {"doubts": ["Its first molecule's energy is -0.41 eV in r²SCAN+rVV10, where the separate calculation of its reactions on the clean face gave +0.13, at another site or in another pose or cell."]}}}, "precursor_on_a_full_layer": {"Mo(110)": {"note": "These take the layer as given, though r²SCAN+rVV10 doesn't show it to stay at 250 or 400 or 550 °C.", "cell": "1.54 nm², with 160 atoms in the slab and its layer, 2×2 k-points and a cutoff of 540 eV", "doubts": ["Some of these results are doubtful; see the notes after them."], "whole_molecule": {"held_by": "the charge that it has traded with the surface, with no bond or hydrogen bond, going by distances", "shortest_distances_Å": {"its O to an inhibitor's H": 2.4}, "height_of_its_Mo_above_the_undisturbed_layer's_highest_heavy_atom_Å": 2.3, "bader_charge_of_the_bound_molecule_e": -0.66, "binding_energy_eV": {"r²SCAN+rVV10": -1.24, "rev-vdW-DF2": -1.04, "optB88-vdW": -1.24, "spread": "0.20 eV (16%)"}, "vibrations": "estimated", "desorption": {"log10_prefactor_per_second_at_400_C": 16.4, "log10_rate_constant_per_second": {"r²SCAN+rVV10": [5.8, 8.2, 9.7], "rev-vdW-DF2": [7.8, 9.7, 10.9], "optB88-vdW": [5.9, 8.3, 9.7], "spread": [2.0, 1.5, 1.2]}}}, "notes_on_the_results": {"doubts": ["The whole precursor binds more strongly once it has entered between the inhibitors, which is listed as a reaction.", "The bound precursor is partly or wholly an ion, with no bond to the face or the layer. Such ions repel, so this binding holds only for about one to a cell, and doesn't show that they would fill the sites. No hybrid checked that transfer of charge, which semilocal functionals tend to overstate."]}}}, "precursor_on_a_layer_with_one_molecule_missing": {"Mo(110)": {"note": "These take the layer as given, though r²SCAN+rVV10 doesn't show it to stay at 250 or 400 or 550 °C.", "cell": "1.54 nm², with 152 atoms in the slab and its layer, 2×2 k-points and a cutoff of 540 eV", "not_searched": ["No further reaction was searched, since in the learned potential the precursor reacts freely with the face itself."], "whole_molecule": {"held_by": "bonding of its Mo to the face's Mo, bonding of its O to the face's Mo and bonding of its Cl to the face's Mo", "shortest_distances_Å": {"its Mo to the face's Mo": 2.52, "its O to the face's Mo": 2.0}, "height_of_its_Mo_above_the_undisturbed_layer's_highest_heavy_atom_Å": -1.9, "bader_charge_of_the_bound_molecule_e": -1.97, "binding_energy_eV": {"r²SCAN+rVV10": -4.48, "rev-vdW-DF2": -3.81, "optB88-vdW": -3.86, "spread": "0.67 eV (15%)"}, "vibrations": "estimated", "desorption": {"log10_prefactor_per_second_at_400_C": 18.2, "log10_rate_constant_per_second": {"r²SCAN+rVV10": [-23.9, -14.5, -8.6], "rev-vdW-DF2": [-17.5, -9.5, -4.5], "optB88-vdW": [-18.0, -9.9, -4.8], "spread": [6.4, 5.0, 4.1]}}}, "fastest_reaction_by_r²SCAN+rVV10_at_400_C": {"equation": "MoO₂Cl₂ → MoO₂Cl* + Cl*", "doubts": ["Some of these results are doubtful; see the notes after them."], "sort": "scission of its Mo–Cl bond", "lengths_at_its_top_Å": {"Mo–Cl, parting": 2.79}, "reaction_energy_eV": {"r²SCAN+rVV10": -4.56, "rev-vdW-DF2": -3.88, "optB88-vdW": -3.91, "spread": "0.68 eV (15%)"}, "vibrations": "from the clean face and estimated", "log10_prefactor_per_second_at_400_C": 13.2, "notes_on_the_results": {"doubts": ["By r²SCAN+rVV10 at 400 °C its product mostly falls back, so its rate rests on the assumed further step, and would be higher if that is quicker, as when its parts move apart on the metal or one of them desorbs.", "Its saddle wasn't followed down to the reactants and the products.", "The search met a form of the layer that lies 0.16 eV below the one that it was given, and its energies count from that."]}}, "notes_on_the_results": {"doubts": ["The search met a form of the layer that lies 0.16 eV below the one that it was given, and its energies count from that."]}}, "TiO₂": {"note": "These take the layer as given, though r²SCAN+rVV10 doesn't show it to stay at 400 or 550 °C.", "cell": "1.46 nm², with 147 atoms in the slab and its layer, 1×1 k-points and a cutoff of 540 eV", "doubts": ["Some of these results are doubtful; see the notes after them."], "not_searched": ["The clean face's reaction O–H* + MoO₂Cl₂ → O–MoOCl₂(OH)* wasn't searched here.", "The clean face's reaction MoO₂Cl₂ → MoO₂Cl* + Cl* wasn't searched here."], "whole_molecule": {"held_by": "bonding of its Mo to an inhibitor's O and bonding of its O to the face's Ti", "shortest_distances_Å": {"its O to the face's Ti": 2.18, "its Mo to an inhibitor's O": 2.01}, "height_of_its_Mo_above_the_undisturbed_layer's_highest_heavy_atom_Å": -0.6, "bader_charge_of_the_bound_molecule_e": -0.24, "binding_energy_eV": {"r²SCAN+rVV10": -1.5, "rev-vdW-DF2": -1.2, "optB88-vdW": -1.41, "HSE06-D3(BJ)": -1.52, "ωB97M-V": -1.36, "spread": "0.32 eV (21%)"}, "vibrations": "estimated", "desorption": {"log10_prefactor_per_second_at_400_C": 17.9, "log10_rate_constant_per_second": {"r²SCAN+rVV10": [3.6, 6.8, 8.8], "rev-vdW-DF2": [6.5, 9.0, 10.6], "optB88-vdW": [4.5, 7.5, 9.4], "HSE06-D3(BJ)": [6.7, 8.7], "ωB97M-V": [5.0, 7.9, 9.7]}}}, "fastest_reaction_by_r²SCAN+rVV10_at_400_C": {"doubts": ["Some of these results are doubtful; see the notes after them."], "sort": "an attack at the O that anchors the inhibitor, with a ligand going to the face's Ti", "reaction_energy_with_the_by_product_in_the_gas_eV": {"r²SCAN+rVV10": -0.12, "rev-vdW-DF2": -0.1, "optB88-vdW": -0.03, "HSE06-D3(BJ)": -0.11, "ωB97M-V": -0.09, "spread": "0.09 eV (75%)"}, "vibrations": "estimated", "notes_on_the_results": {"doubts": ["Its energy rises all the way to its products, with no transition state.", "The surface without what leaves was built afresh from the undisturbed layer, which gave a lower form than the search's own. No path to that form was searched."]}}, "notes_on_the_results": {"doubts": ["D3's coefficients for Mo switch near these structures, by a step of about 0.10 eV for each such atom, so HSE06-D3(BJ)'s values are less sure."]}}}, "comparison": {"about": "These are calculated steps on ideal slabs, and no forecast of whether or where a film grows, even where the methods agree. A rule that we built on such steps called 22 of 50 published cases of selective deposition rightly (44%), where always saying “no selectivity” gets 25. What follows comes from the same states as the rates above. The precursor's uptake is how often an empty site gains it for at least a second. Where the bound molecule stays that long, every collision is assumed to count, less any that a calculated saddle before that state turns back. Otherwise it's the collisions times the chance of its likeliest reaction that leaves its central atom there. It has a range where a product can fall back or carry that atom off, or where the whole molecule, if it ignored its neighbours, would fill most sites but leaves within a second, as the further step that uses that state up takes a second or no time. Where r²SCAN+rVV10 has a by-product leave within that second, its calculated exit is the further step, and gives no range. By our own criterion the inhibitor stays where a lone molecule takes the layer's form within 100 s at 100 Pa, and then can't return to the gas within a second. A form that loses an H to a metal, or an acidic one to a bare metallic nitride's N or a metal's adsorbed O (whose hop to the metal is assumed), stays instead unless it's over 0.2 eV uphill in free energy, with that H adsorbed or gone as H₂ at 0.1 Pa, and always where we lack the H's energy. The layer is then taken to be complete, unless heat removes one of its molecules, or takes one over the top of a scission on a metal (other than a β hydrogen's), within a second, which may only thin it, and the precursor then has no rate. Nor has it where a form that wouldn't last crosses such a top, or loses one of two fragments other than H, sooner than it returns to the gas. Otherwise, where no form stays the surface is taken to be clean, though a few molecules may still break there, and where only another form does, whose layer wasn't calculated, the precursor has no rate. A layer is full by our own cut-off on what a further molecule gains, and a missing molecule's site is as it was before the inhibitor came. Further bonds, cross-links and reactions of a molecule's leftover ligands are left out, and only a few sorts of loss were searched. A form that has given off a by-product is assumed not to return, though on a hydroxylated oxide it might, by taking a neighbouring OH's proton.", "the_inhibitor's_fate": {"Mo(110)": {"r²SCAN+rVV10": ["thins or decomposes", "thins or decomposes", "thins or decomposes"], "rev-vdW-DF2": ["thins or decomposes", "thins or decomposes", "thins or decomposes"], "optB88-vdW": ["thins or decomposes", "thins or decomposes", "thins or decomposes"]}, "TiO₂": {"r²SCAN+rVV10": ["stays", "thins or decomposes", "thins or decomposes"], "rev-vdW-DF2": ["stays", "thins or decomposes", "thins or decomposes"], "optB88-vdW": ["stays", "thins or decomposes", "thins or decomposes"], "HSE06-D3(BJ)": ["stays", "thins or decomposes", "thins or decomposes"], "ωB97M-V": ["stays", "thins or decomposes", "thins or decomposes"]}}, "log10_of_the_precursor's_uptake_on_Mo(110)_over_that_on_TiO₂": {"without the inhibitor": {"r²SCAN+rVV10": [0.0, 0.0, 0.1], "rev-vdW-DF2": [0.0, 0.4, 1.1], "optB88-vdW": [0.0, 0.0, 0.3], "spread": [0.0, 0.4, 1.0]}}, "at_400_C": {"the inhibitor": "By r²SCAN+rVV10, on Mo(110) the inhibitor thins or decomposes, and on TiO₂ it thins or decomposes. On Mo(110) heat breaks up a better-held molecule of the layer in very roughly 10^-7 s (C₂H₅O* → C₂H₅* + O*, -0.8 eV), though its fragments may rejoin. What that leaves can differ from the calculated gap. On TiO₂ heat removes a better-held molecule of the layer in about 10^-1 s (C₂H₅O* → C₂H₄ + O* + H*, +0.8 eV), which may only thin it, as it's crowded. What that leaves can differ from the calculated gap.", "without the inhibitor": "By r²SCAN+rVV10, on Mo(110) the precursor binds by 5.1 eV and stays, and is assumed to be taken up at every collision, which is an upper limit, as any barrier on its way in is left out. On Mo(110) its bound state already has a bond far longer than in the gas, and so is partly reacted. On TiO₂ the precursor is taken up by reacting (O–H* + MoO₂Cl₂ → O–MoO₂Cl* + HCl), at about 10^4 s⁻¹. On TiO₂ part of that reaction's way has no calculated top, so the rate may be too high. Its calculated uptake is within tenfold on the two by all 3 methods. It's over 1 s⁻¹ on both by all 3 methods."}}, "run_times": {"about": "Measured hours of all the calculations that this pair draws on, most of which other records share. A card is a GPU.", "programs": ["dft", "dft", "PET-MAD-S 1.6.0", "simple-dftd3 1.7"], "r²SCAN+rVV10": {"core_hours": 1675.69}, "rev-vdW-DF2": {"core_hours": 214.63}, "optB88-vdW": {"core_hours": 225.53}, "HSE06-D3(BJ)": {"core_hours": 57.19, "card_hours": 0.19}, "ωB97M-V": {"core_hours": 199.79, "card_hours": 0.43}, "searches, and other runs": {"core_hours": 705.09, "card_hours": 0.32}}}